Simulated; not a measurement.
{"formula": "FeNiCu", "space_group": "Imm2", "property": "electric field gradients and quadrupole couplings", "method": {"name": "r²SCAN", "program": "our DFT code", "known_error": "In our tests on 74 crystals, none a known magnet or with a U, 83 quadrupole couplings lay typically 10% from the measured ones, but small ones can be far off, and in four salts with nearly degenerate d orbitals Fe's Mössbauer splittings were mostly 1.6 to 3 times too large."}, "notes": ["The gradients are for atoms at rest. Vzz is the tensor's principal value of largest size. A coupling is the size of eQVzz/h, for the isotope's tabulated quadrupole moment Q (Stone, IAEA, INDC(NDS)-0833, 2021).", "The gradient at Ni is less sure than the known error says. In our repeats of gradients over 0.3 × 10²¹ V/m² that passed our other checks, our DFT code's and VASP's sizes differed by over a quarter at 17 of 48 sites of Ni and 12 of 44 of Ir, against 4% of all others.", "The gradients are those of the magnetic state, whose order, uneven filling of the orbitals or slight distortion can give a site a gradient or an asymmetry that the structure's symmetry forbids. Where it makes a site's atoms differ, the largest is given. An NQR line leaves out the hyperfine field of that order, which would split it.", "The remaining notes are on the crystal's structure and ground state.", "r²SCAN puts the magnetic metals Cr, Fe and Co too low in energy beside many of their compounds, so one that has been made can seem unstable, most of all where that element is among its competing phases.", "r²SCAN can give a metal moments that are too large, or that the real one lacks, and can choose the wrong order."], "caution": "Some of these results are doubtful; see the notes after them.", "values": {"sites": {"Fe": {"Vzz_1e21_V_per_m2": -2.83, "asymmetry": 0.0}, "Ni": {"Vzz_1e21_V_per_m2": 1.01, "asymmetry": 0.39, "isotope": "61Ni", "quadrupole_coupling_size_MHz": 3.96, "highest_NQR_line_MHz": 2.03}, "Cu": {"Vzz_1e21_V_per_m2": -0.32, "asymmetry": 0.89, "Vzz_axis": "along a (towards a neighbouring Cu)", "isotope": "63Cu", "quadrupole_coupling_size_MHz": 1.71, "highest_NQR_line_MHz": 0.962}}}, "structure": {"cell": {"a": 2.523, "b": 3.546, "c": 7.561}, "sites": [["Fe", "2a", 0, 0, 0], ["Ni", "2a", 0, 0, 0.3362], ["Cu", "2a", 0, 0, 0.6709]], "relaxed_in": "r²SCAN", "starting_structure": "a calculated one from the Alexandria database"}, "ground_state": {"method": "r²SCAN", "program": "our DFT code", "energy_above_hull_meV_per_atom": 69, "magnetic_order": "ferromagnetic"}, "notes_on_the_results": {"notes": ["By Löwdin's projections, Cu's d orbitals hold 9.73 electrons, and dxy + dx²−y² − (dxz + dyz)/2 − dz² is −0.03, with z along the axis of Vzz. These counts move charge from anions to cations, so they compare only between sites with like neighbours, and to about 0.03 electron. A positive imbalance makes Vzz more positive, but uneven p orbitals, which aren't counted, often outweigh it.", "At Fe and Ni, a coarser mesh of k-points may change the gradient by up to a quarter, or by 0.04 × 10²¹ V/m² where it is small.", "Where the asymmetry is near 1, Vzz's sign and axis say little."]}, "run_times": {"this_property": ["Our DFT code, r²SCAN single point with electric field gradients, 2 runs (3 atoms, spin-polarised): 2.1 min (11,979 k-points) and 4.2 min (30,375 k-points) on 16 vCPUs (Intel Xeon).", "Our DFT code, r²SCAN single point (3 atoms, 6,561 k-points, spin-polarised): 68 s on 16 vCPUs (Intel Xeon).", "Together these used 2.0 vCPU-hours."]}}